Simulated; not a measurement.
{"formula": "SrS", "space_group": "Fm-3m", "property": "the cohesive energy, and the share of it that comes from correlation", "method": {"name": "AFQMC on cohesion, starting from the crystal as relaxed in r²SCAN+rVV10", "program": "Our DFT code; VASP 6.6.1", "as_run": ["Our DFT code calculated the energy by auxiliary-field quantum Monte Carlo (AFQMC) for the structure that r²SCAN+rVV10 relaxed, in a supercell of 8 atoms at one k-point, with a basis made from PBEsol's orbitals. VASP carried it to the infinite crystal by the random-phase approximation (RPA) on Hartree–Fock orbitals."], "by_quantity": ["cohesive energy: AFQMC"], "in_general": "Auxiliary-field quantum Monte Carlo (AFQMC), without a constraint, in a supercell of up to 168 electrons, carried to the infinite crystal by Hartree–Fock and the random-phase approximation (RPA). It leaves out vibrations and spin–orbit coupling. Our DFT code does the random walk, with harder atomic datasets than a ground state's, at their own cutoff. VASP gives Hartree–Fock and the RPA. Our own scripts choose the supercells, extrapolate in the basis and the k-mesh, and add the parts.", "caveats": ["The error is judged from tests against measurements, the walk's noise and the supercell's shape."]}, "notes": ["Our DFT code calculated the energy by auxiliary-field quantum Monte Carlo (AFQMC) for the structure that r²SCAN+rVV10 relaxed, in a supercell of 8 atoms at one k-point, with a basis made from PBEsol's orbitals. VASP carried it to the infinite crystal by the random-phase approximation (RPA) on Hartree–Fock orbitals.", "The error is judged from tests against measurements, the walk's noise and the supercell's shape. Much of it cancels between two forms of one formula, whose corrections have differed by about 0.02 eV per atom in our runs. The walk had 182 orbitals, and was carried to a complete basis by walking with more for each electron in a cell of 2 atoms."], "values": {"cohesive_energy_by_AFQMC_in_eV_per_atom": 4.83, "correction_by_AFQMC_to_the_cohesive_energy_in_eV_per_atom": -0.17, "share_of_the_cohesive_energy_that_comes_from_correlation_in_%": 27}, "structure": {"cell": {"a": 6.017}, "sites": [["Sr", "4a", 0, 0, 0], ["S", "4b", 0.5, 0.5, 0.5]], "relaxed_in": "r²SCAN+rVV10", "starting_structure": "a measured one from the Crystallography Open Database"}, "notes_on_the_results": {"notes": ["Cohesive energy by AFQMC: 4.83 ± 0.06 eV per atom, from free atoms that are calculated in the same way, without zero-point motion.", "r²SCAN+rVV10 itself gives 5.00 eV per atom, so the correction by AFQMC is −0.17 ± 0.06.", "On the same structure, Hartree–Fock gives 3.52 eV per atom, and with the RPA's correlation on its orbitals it gives 4.61. The walk adds 0.22 to that, since the RPA overstates the free atoms' correlation more than the crystal's. So correlation gives 27 ± 1% of the cohesive energy."], "on_the_method": {"uncertainty_of_the_calculation": {"cohesive energy": "0.06 eV per atom"}}}, "run_times": {"this_calculation": ["Our DFT code, PBEsol ground state (2 atoms, 4×4×4 k-mesh): 1 s on 4 vCPUs (Intel Xeon).", "Our DFT code, free-projection AFQMC energy with its PBEsol orbitals (8 atoms, 1 k-point, 56 correlated electrons, 182 orbitals, statistical error of 1.0 meV per atom): 11 min on 32 vCPUs (Intel Xeon).", "Our DFT code, free-projection AFQMC energy with its PBEsol orbitals, 3 runs (2 atoms, 1 k-point, 14 correlated electrons): from 10 s (46 orbitals, statistical error of 1.2 meV per atom) to 1.9 min (161 orbitals, statistical error of 1.6 meV per atom) on 16 vCPUs (Intel Xeon), summing to 3.6 min."]}}